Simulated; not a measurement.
{"formula": "CaY5Ru4", "space_group": "P4/mmm", "property": "Bader charges", "method": {"name": "r²SCAN, with Bader's analysis of the density", "program": "our DFT code", "known_error": "In our tests on over 100 crystals, our DFT code's and VASP's mean charges of an element differed by 0.01 e in the median, and by about 0.3 e at most, in perchlorates, where our DFT code's match a calculation with all the electrons."}, "notes": ["Sites are numbered by element in the order of the structure's list, and are given only where an element's atoms differ by 0.05 e or more.", "A Bader charge is not an oxidation state: in a salt it's usually smaller, and in an alloy it also counts how the atoms share the space.", "Our own script averages the atoms' charges, and gives any maximum of the density on a bond between two like atoms of a non-metal or metalloid to those atoms.", "Electrons between the atoms, as in an electride, count as an atom's unless the density has a maximum there."], "values": {"mean_charges_e": {"Ca": 0.92, "Y": 1.32, "Ru": -1.75}, "charges_of_unlike_sites_e": {"Y1": 1.51, "Y2": 1.02, "Y3": 1.52, "Ru1": -1.94, "Ru2": -1.55}, "mean_basin_volumes_Å3": {"Ca": 21.9, "Y": 18.1, "Ru": 27.4}, "electrons_outside_the_atoms_per_formula_unit": 0.54}, "structure": {"cell": {"a": 3.424, "c": 19.577}, "sites": [["Ca", "1a", 0, 0, 0], ["Y", "1d", 0.5, 0.5, 0.5], ["Y", "2h", 0.5, 0.5, 0.1591], ["Y", "2h", 0.5, 0.5, 0.3284], ["Ru", "2g", 0, 0, 0.2373], ["Ru", "2g", 0, 0, 0.4136]], "relaxed_in": "r²SCAN", "starting_structure": "a calculated one from the Alexandria database"}, "ground_state": {"method": "r²SCAN", "program": "our DFT code", "energy_above_hull_meV_per_atom": 28, "magnetic_order": "none"}, "notes_on_the_results": {"notes": ["The density has maxima away from the nuclei, whose 0.54 electrons per formula unit belong to no atom.", "The basins leave out 3% of the cell, where the density is under 0.001 electrons per bohr³ or belongs to no atom."]}, "run_times": {"this_property": ["Our DFT code, r²SCAN single point with Bader charges (10 atoms, 400 k-points): 45 s on 4 vCPUs (AMD EPYC)."]}}